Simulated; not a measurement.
{"formula": "CaCuF4", "space_group": "Cmc2_1", "property": "magnetic ground state among collinear orders", "method": {"name": "r²SCAN+U (U = 3 eV on Cu)", "program": "dft", "known_error": "It can choose the wrong order, or give one to a crystal that really has none, and on three antiferromagnets of divalent Cu in our tests, r²SCAN with a U made the strongest coupling 1.3 to 1.9 times the measured one. Its competing phases and elements may have used any of our builds. Put on one zero, their energies agreed within 0.13 meV per atom in nine of ten, but about one magnetic run in fifty ended in another state."}, "notes": ["The moments are spins alone, and a site's is that within a sphere whose radius is about 0.4 of its atom's shortest bond.", "A label such as F3 counts that element's sites, in the structure's order.", "In our tests on five chlorides and bromides, the gap in r²SCAN with a U was up to 1.5 eV too narrow. We have tested no fluoride, whose gap may be several eV too narrow."], "caution": "Some of these results are doubtful; see the notes after them.", "values": {"magnetic_order": "antiferromagnetic", "kind_of_order_is_decided_in_this_method": true, "net_moment_μB_per_formula_unit": 0.0, "site_moments_μB": {"Cu": [0.8, -0.8], "F3": [0.05, -0.05], "F4": [0.05, -0.05]}, "list_of_orders": [{"order": "the ground state's order (spins opposed in none of the Cu–Cu pairs at 3.72 Å, all at 3.81 Å and half at 5.99 Å)", "energy_meV_per_magnetic_atom": -15.9}, {"order": "spins opposed in half of the Cu–Cu pairs at 3.72 Å, all at 3.81 Å and half at 5.99 Å", "energy_meV_per_magnetic_atom": -15.2}, {"order": "spins opposed in all of the Cu–Cu pairs at 3.72 Å, all at 3.81 Å and half at 5.99 Å", "energy_meV_per_magnetic_atom": -14.6}, {"order": "parallel spins", "energy_meV_per_magnetic_atom": 0}]}, "structure": {"cell": {"a": 3.797, "b": 15.123, "c": 5.372}, "sites": [["Ca", "4a", 0, 0.1702, 0], ["Cu", "4a", 0, 0.4147, 0.0553], ["F", "4a", 0, 0.102, 0.5885], ["F", "4a", 0, 0.2824, 0.285], ["F", "4a", 0, 0.3468, 0.7593], ["F", "4a", 0, 0.4574, 0.3871]], "relaxed_in": "r²SCAN+U (U = 3 eV on Cu)", "starting_structure": "a calculated one from the Open Quantum Materials Database"}, "ground_state": {"method": "r²SCAN+U", "program": "dft", "energy_above_hull_meV_per_atom": 90}, "notes_on_the_results": {"notes": ["By their coarse meshes of k-points, the list's energies can be several meV off.", "The crystal lies 90 meV per atom above another structure of this formula, a measured one (COD 1534090) in space group I4/mcm.", "Spins are parallel out to 3.72 Å, and opposed in all of the Cu–Cu pairs at 3.80 Å and in all at 5.32 Å. The pairs that F bridges at over 140° are Cu–F–Cu at 3.80 Å (161°), all opposed.", "This is the lowest state found from 14 collinear starts. The list's distances and energies, per Cu, are from rougher runs with fewer k-points, on the structure relaxed from parallel spins. With the two compared states relaxed and with the full k-points, this state lies 18.1 meV per Cu below parallel spins. The list leaves out further states, from 0.0 up.", "The electrons with a U may settle in several states, and this is the lowest that a search found in this cell."]}}